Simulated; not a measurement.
{"series": "Conductors on both sides of 4 atomic planes of W2N(001)", "what_changes": "the conductor, and with it the match of the lattices", "about": "These values are gathered from the members' own records, and the series may have further members that aren't given here. A pair of members is compared in the methods that have both. The methods disagree on it if two put it in opposite orders, each by more than any stated margin, and it's otherwise too close to tell if one is within that margin. Signs are counted likewise. A percentage is null where the mean size is within the margin. Agreement between methods doesn't show that they're right.", "quantities": [{"quantity": "the specific resistance at 300 K, in fΩ m²", "methods_and_checks": [{"for": ["Cu(111)", "Al-terminated CuAl2(110)", "Al3Sc(111)", "C54 TiSi2(001)", "Ir(111)", "Mo(110)", "NiAl(110)", "Rh(111)", "Ru(0001)", "W(110)"], "about": "Landauer transmission at zero bias between perfect leads, by plane-wave DFT, with every method on one structure. The value is 1/G − (1/G₁ + 1/G₂)/2, where G₁ and G₂ are the ballistic conductances of the two leads alone. This method missed its lab check. On sharp joins of 27 pairs of elemental metals, the main method differed from the resistances measured in cold, mostly sputtered multilayers by a factor of 1.8 on average, with 16 too high, and several off by over threefold. A magnet counted by a quarter of the sum of its two spins' resistances. Without the 4 pairs that mix most in those samples the mean factor was 1.6. Where two pairs' measurements differ by over 75%, it ordered them rightly 83% of the time. Through a layer of h-BN it was many orders of magnitude under the one measurement, whose transferred sheet may not have been in clean contact. We found no usable measurement for a conducting liner, a residue or a compound's join."}, {"for": ["Co(0001)"], "about": "Landauer transmission at zero bias between perfect leads, by plane-wave DFT, with every method on one structure. The value is 1/G − (1/G₁ + 1/G₂)/2, where G₁ and G₂ are the ballistic conductances of the two leads alone. In a magnet each spin's resistance is found alone, and the two are combined in parallel. This method missed its lab check. On sharp joins of 27 pairs of elemental metals, the main method differed from the resistances measured in cold, mostly sputtered multilayers by a factor of 1.8 on average, with 16 too high, and several off by over threefold. A magnet counted by a quarter of the sum of its two spins' resistances. Without the 4 pairs that mix most in those samples the mean factor was 1.6. Where two pairs' measurements differ by over 75%, it ordered them rightly 83% of the time. Through a layer of h-BN it was many orders of magnitude under the one measurement, whose transferred sheet may not have been in clean contact. We found no usable measurement for a conducting liner, a residue or a compound's join."}], "members": [{"member": "Cu(111)", "note": "10:3:10 cells of Cu:W2N:Cu, with their closest rows of metal atoms 14° apart and strains of up to 1.4%.", "r²SCAN": 2.09, "PBEsol": 2.03, "LAK": 2.14}, {"member": "Al-terminated CuAl2(110)", "note": "5:6:5 cells of CuAl2:W2N:CuAl2, with their closest rows of metal atoms 16° apart and strains of up to 3.7%. The given form has 15 atoms added to the lower CuAl2's perfect face and 12 atoms added to the upper CuAl2's perfect face. That takes diffusion, so a real interface needn't reach it. The lower CuAl2 is Al-terminated as cut and when bare, but here its first layer is 11 Al + 1 Cu. In r²SCAN, PBEsol and LAK: a crystal's potential in the slab strays from its bulk's by over 0.15 eV somewhere, so the slab may be too short.", "r²SCAN": 3.64, "PBEsol": 3.32, "LAK": 3.84}, {"member": "Al3Sc(111)", "note": "3:5:3 cells of Al3Sc:W2N:Al3Sc, with their closest rows of metal atoms 0° apart and strains of up to 3.1%. Other forms, in r²SCAN: 3.96 (0.03 J/m² higher).", "r²SCAN": 4.55, "PBEsol": 4.52, "LAK": 4.61}, {"member": "C54 TiSi2(001)", "note": "7:8:7 cells of TiSi2:W2N:TiSi2, with their closest rows of metal or Si atoms 14° apart and strains of up to 2.5%. The W2N is partly rebuilt, with its atoms 0.2 Å from its crystal's sites on average, and up to 3.1 Å.", "r²SCAN": 4.63, "PBEsol": 4.39, "LAK": 4.78}, {"member": "Co(0001)"}, {"member": "Ir(111)", "note": "15:5:15 cells of Ir:W2N:Ir, with their closest rows of metal atoms 4° apart and strains of up to 2.8%. The W2N is partly rebuilt, with its atoms 0.3 Å from its crystal's sites on average, and up to 1.6 Å.", "r²SCAN": 3.0, "PBEsol": 2.8, "LAK": 3.22}, {"member": "Mo(110)", "note": "8:3:8 cells of Mo:W2N:Mo, with their closest rows of metal atoms 8° apart and strains of up to 2.6%. The W2N is partly rebuilt, with its atoms 0.7 Å from its crystal's sites on average, and up to 3.8 Å.", "r²SCAN": 2.38, "PBEsol": 2.19, "LAK": 2.54}, {"member": "NiAl(110)", "note": "3:2:3 cells of NiAl:W2N:NiAl, with their closest rows of metal atoms 11° apart and strains of up to 3.7%. Other forms, in r²SCAN: 2.82 (0.01 J/m² higher).", "r²SCAN": 2.08, "PBEsol": 1.98, "LAK": 2.24}, {"member": "Rh(111)", "note": "15:5:15 cells of Rh:W2N:Rh, with their closest rows of metal atoms 4° apart and strains of up to 2.0%. The W2N is partly rebuilt, with its atoms 0.2 Å from its crystal's sites on average, and up to 1.4 Å.", "r²SCAN": 2.66, "PBEsol": 2.49, "LAK": 2.82}, {"member": "Ru(0001)", "note": "15:5:15 cells of Ru:W2N:Ru, with their closest rows of metal atoms 4° apart and strains of up to 2.4%. The W2N is partly rebuilt, with its atoms 0.3 Å from its crystal's sites on average, and up to 3.5 Å. Other forms, in r²SCAN: 2.51 (0.02 J/m² higher).", "r²SCAN": 2.56, "PBEsol": 2.45, "LAK": 2.68}, {"member": "W(110)", "note": "8:3:8 cells of W:W2N:W, with their closest rows of metal atoms 8° apart and strains of up to 3.0%. The W2N is partly rebuilt, with its atoms 0.8 Å from its crystal's sites on average, and up to 3.6 Å. Other forms, in r²SCAN: 2.77 (0.03 J/m² higher).", "r²SCAN": 2.64, "PBEsol": 2.42, "LAK": 2.94, "PBEsol+SOC": 2.8}]}, {"quantity": "the work of adhesion (the least, where several interfaces were parted), in J/m²", "methods_and_checks": ["Plane-wave DFT, at 0 K, with the other methods as single points. Works of adhesion missed our lab check, on 12 similar pairs, nearly all with Cu. Clean cells at 0 K differed from the measurements, most of which were made hot, by 99% of their size on average (10 too high)."], "members": [{"member": "Cu(111)", "note": "10:3:10 cells of Cu:W2N:Cu, with their closest rows of metal atoms 14° apart and strains of up to 1.4%.", "r²SCAN": 2.72, "PBEsol": 2.92, "RPBE": 2.08}, {"member": "Al-terminated CuAl2(110)", "note": "5:6:5 cells of CuAl2:W2N:CuAl2, with their closest rows of metal atoms 16° apart and strains of up to 3.7%. The given form has 15 atoms added to the lower CuAl2's perfect face and 12 atoms added to the upper CuAl2's perfect face. That takes diffusion, so a real interface needn't reach it. The lower CuAl2 is Al-terminated as cut and when bare, but here its first layer is 11 Al + 1 Cu.", "r²SCAN": 2.41, "PBEsol": 2.54, "RPBE": 1.85}, {"member": "Al3Sc(111)", "note": "3:5:3 cells of Al3Sc:W2N:Al3Sc, with their closest rows of metal atoms 0° apart and strains of up to 3.1%.", "r²SCAN": 2.73, "PBEsol": 2.91, "RPBE": 2.25}, {"member": "C54 TiSi2(001)", "note": "7:8:7 cells of TiSi2:W2N:TiSi2, with their closest rows of metal or Si atoms 14° apart and strains of up to 2.5%. The W2N is partly rebuilt, with its atoms 0.2 Å from its crystal's sites on average, and up to 3.1 Å.", "r²SCAN": 3.63, "PBEsol": 3.79, "RPBE": 2.99}, {"member": "Co(0001)"}, {"member": "Ir(111)", "note": "15:5:15 cells of Ir:W2N:Ir, with their closest rows of metal atoms 4° apart and strains of up to 2.8%. The W2N is partly rebuilt, with its atoms 0.3 Å from its crystal's sites on average, and up to 1.6 Å.", "r²SCAN": 4.62, "PBEsol": 4.73, "RPBE": 3.81}, {"member": "Mo(110)", "note": "8:3:8 cells of Mo:W2N:Mo, with their closest rows of metal atoms 8° apart and strains of up to 2.6%. The W2N is partly rebuilt, with its atoms 0.7 Å from its crystal's sites on average, and up to 3.8 Å.", "r²SCAN": 4.78, "PBEsol": 5.0, "RPBE": 4.04}, {"member": "NiAl(110)", "note": "3:2:3 cells of NiAl:W2N:NiAl, with their closest rows of metal atoms 11° apart and strains of up to 3.7%.", "r²SCAN": 2.81, "PBEsol": 2.95, "RPBE": 2.25}, {"member": "Rh(111)", "note": "15:5:15 cells of Rh:W2N:Rh, with their closest rows of metal atoms 4° apart and strains of up to 2.0%. The W2N is partly rebuilt, with its atoms 0.2 Å from its crystal's sites on average, and up to 1.4 Å.", "r²SCAN": 4.13, "PBEsol": 4.25, "RPBE": 3.39}, {"member": "Ru(0001)", "note": "15:5:15 cells of Ru:W2N:Ru, with their closest rows of metal atoms 4° apart and strains of up to 2.4%. The W2N is partly rebuilt, with its atoms 0.3 Å from its crystal's sites on average, and up to 3.5 Å.", "r²SCAN": 4.34, "PBEsol": 4.51, "RPBE": 3.56}, {"member": "W(110)", "note": "8:3:8 cells of W:W2N:W, with their closest rows of metal atoms 8° apart and strains of up to 3.0%. The W2N is partly rebuilt, with its atoms 0.8 Å from its crystal's sites on average, and up to 3.6 Å.", "r²SCAN": 5.08, "PBEsol": 5.28, "RPBE": 4.34}]}]}